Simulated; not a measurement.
{"formula": "GdAlO3", "space_group": "Pnma", "property": "the elastic constants, and the bulk, shear and Young's moduli", "method": {"name": "small strains, starting from the crystal as relaxed in revPBE+D3", "program": "our DFT code", "run_in": "revPBE+D3", "as_run": ["Our DFT code strained the relaxed crystal, in revPBE+D3."], "in_general": "The cell is strained slightly along each independent direction, its atoms are relaxed, and the elastic constants are read from the stresses, in the ground state's own method and magnetic order. The moduli are Hill's means for a dense polycrystal at 0 K. They say how a perfect crystal gives at first, and nothing of when it yields or breaks. Our DFT code, VASP or ABINIT gives the forces and stresses, and our own scripts fit the constants to them. Outside our DFT code they also relax the atoms, and they correct VASP's stress for its cutoff."}, "notes": ["Our DFT code strained the relaxed crystal, in revPBE+D3."], "structure": {"cell": {"a": 5.314, "b": 7.448, "c": 5.247}, "sites": [["Gd", "4c", 0.0411, 0.25, 0.4908], ["Al", "4a", 0, 0, 0], ["O", "4c", 0.4845, 0.25, 0.5763], ["O", "8d", 0.213, 0.5404, 0.7133]], "relaxed_in": "revPBE+D3", "starting_structure": "a measured one from the Crystallography Open Database"}, "values": {"bulk_modulus_in_GPa": 190, "shear_modulus_in_GPa": 116, "Young's_modulus_in_GPa": 288}, "notes_on_the_results": {"notes": ["Elastic constants in GPa (atoms relaxed under strains of about 1%, x along a and y in the plane of a and b): C₁₁ = 288, C₁₂ = 115, C₁₃ = 116, C₂₂ = 326, C₂₃ = 140, C₃₃ = 366, C₄₄ = 137, C₅₅ = 98.0, C₆₆ = 150.", "A polycrystal, by Hill's mean: bulk modulus 190 GPa, shear modulus 116 GPa, Young's modulus 288 GPa, Poisson's ratio 0.25."]}, "run_times": {"this_calculation": ["Our DFT code, revPBE+D3 relaxation in a fixed cell for the elastic constants, 7 runs (20 atoms, 96 k-points, spin-polarised): from 34 s (4 steps) to 87 s (5 steps) on 16 vCPUs, summing to 6.8 min."]}}